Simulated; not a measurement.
{"subject": "InGaZnO₄ with Br on 1.56% of the O sites (7.7×10²⁰ cm⁻³)", "series": ["Dopants on 1.56% of the O sites of InGaZnO₄ (7.7×10²⁰ cm⁻³)", "Br on O in InGaZnO₄"], "host": {"name": "InGaZnO₄", "space_group": "R3m", "conventional_vectors_ang": {"a": [-1.655, 2.867, 0.0], "b": [3.311, 0.0, 0.0], "c": [0.0, 0.0, -25.765]}, "about": "Its lattice was relaxed beforehand in our DFT code, with r²SCAN. It's a crystal with its Ga and Zn in separate layers. Real IGZO has those mixed, and in transistors is mostly amorphous.", "conduction_edge_at": "Γ", "valence_edge_at": "0.33 of the way from Γ to Z"}, "cell": {"about": "One neutral dopant in a periodic cell with the undoped lattice, so the dopants form an ordered array, all of them substitutional, with no pairs, clusters or compensating defects. It doesn't show whether so much can be dissolved, or how much of it would be active in a real sample. In particular, one neutral dopant can't form a negative DX centre by taking another's electron.", "formula": "Zn16In16Ga16O63Br", "nearest_dopants_apart_ang": 11.5, "vectors_ang": [[-6.621, 3.823, 8.588], [6.621, 3.823, 8.588], [0.0, 7.646, -8.588]]}, "structure": {"method": "r²SCAN in VASP 6.6.1 (our patched build), on a k-mesh of 3×3×3, through Γ, with our own optimiser. PBEsol first relaxed 9 starts with no symmetry in a cell of 63 atoms: the dopant on each of the 4 distinct sites, and on the best one or two, with its neighbours moved out or in, with a bond broken in either of two ways, and shaken. r²SCAN then relaxed the lowest few there, each with the symmetry that it nearly had, and the best once more with no symmetry and a bond stretched. The lowest, and up to three others that might be lower at this concentration, were then relaxed in this cell. A form with less symmetry is taken only if it's lower by about 0.03 eV. In r²SCAN, a dopant whose valence differs from the replaced atom's began with a moment, and unless one is given lost it, or was lower without it. A hybrid's own relaxation, which wasn't run, might trap a carrier that this leaves free.", "site": "O 3a, beside 1 Ga and 3 Zn", "point_group": "3m", "keeps_the_site's_symmetry": true, "dopant's_move_ang": 0.33, "bonds_ang": ["Zn 2.440", "Zn 2.440", "Zn 2.440", "Ga 2.581"], "the_replaced_atom's_bonds_ang": ["Ga 1.971", "Zn 1.993", "Zn 1.993", "Zn 1.993"], "atoms_near_the_dopant_ang": ["Br 0.000 0.000 0.000", "Zn -2.082 1.202 -0.418", "Zn 0.000 -2.404 -0.418", "Zn 2.082 1.202 -0.418", "Ga 0.000 0.000 2.581", "O -1.621 0.936 2.306", "O 0.000 -1.872 2.306", "O 1.621 0.936 2.306", "O -1.721 0.993 -2.294", "O 0.000 -1.987 -2.294", "O 1.721 0.993 -2.294", "In 0.000 0.000 -3.259", "O 1.696 2.920 0.342", "O -1.681 -2.929 0.342", "O -1.696 2.920 0.342", "O -3.377 0.009 0.342", "O 1.681 -2.929 0.342", "O 3.377 0.009 0.342", "Zn -3.299 -1.904 -0.232", "Zn 0.000 3.809 -0.232", "Zn 3.299 -1.904 -0.232", "Ga 1.653 2.855 2.319", "Ga -1.646 -2.858 2.319", "Ga -1.653 2.855 2.319", "Ga -3.298 0.004 2.319", "Ga 1.646 -2.858 2.319", "Ga 3.298 0.004 2.319"]}, "lattice_strain": {"method": "r²SCAN in VASP 6.6.1 (our patched build): the doped cell's stress, less the undoped cell's and corrected for the plane waves' cutoff and the forces left on its atoms, over the host's stiffness. This is the strain that would free the cell, to first order, averaged over the dopant's orientations. It includes the free carriers' own effect. The bands below are at the undoped lattice, and the gap's further change is the undoped host's under this strain, in r²SCAN.", "known_error": "Against measured lattices, for 17 dopants in Si, Ge, diamond, GaAs, GaSb and two oxides, the median error in the strain over the dopants' density was 0.25 Å³, or 9%, with every sign right, which passed our check. In those oxides, Nb's in SrTiO₃ was 1% too large, and Sn's in In₂O₃ 37% too small. It has no layered host.", "mean_linear_strain_percent": 0.482, "by_axis_percent": {"across c": 0.229, "along c": 0.987}, "linear_strain_over_the_dopants'_density_ang3": 6.28, "gap's_further_change_eV": -0.069}, "bands": {"method": "Each method is a self-consistent run in VASP 6.6.1 (our patched build) on the structure above, with a Gaussian smearing of 0.08 eV and no spin–orbit coupling. Our own script unfolds its orbitals by projecting them on the host's Bloch states. A doped cell's band edge is where most of the weight of the host's edge state has gone, so the dopant's own states may lie in the gap beyond it. Where the dopant splits degenerate states, an edge or valley is the mean of those that fold onto one k-point of the cell. Changes are from the same cell with no dopant, and an edge's own shift is against the mean potential at the cores of the host's atoms beyond the dopant's neighbours. A share on an atom is that of the weight within all the atoms' spheres. Carriers count as free where over half of their orbital (or 35%, if that gives a whole number of them) lies on the host's few states nearest the edge, or nearly all on its nearest dozen, and the edge itself holds some. Two filled orbitals that share one such state evenly count as one. The plane waves reach 430 eV, with the PAW files Br_GW, Ga_d_GW, In_d_GW, O_GW and Zn_GW. The undoped host's Fermi surface for that many carriers comes from fine k-meshes of its primitive cell, in the same method, at 0 K, and gives the rigid bands' values. The unfolded band's shift and slope at one pair of k-points then give the values with the dopant, and those with the same carriers in a uniform background in its place. Those points lie away from the array's Bragg planes, on HSE06's surface for the nearest of 0.5, 1, 2 or 3 carriers in the cell. An ordered array also slows an orbital just by mixing in the host's states that it folds nearby, as a random alloy wouldn't. So the slope is divided by that which the same mixture of up to 14 of the nearest would have in the rigid bands. The Fermi level and the edges keep the array's repulsion between those states, except among nearly level ones, whose mean is taken. The optical mass is ne²/ε₀ωp², with ωp unscreened, so a measured plasma edge lies lower by about √ε∞. It has no enhancement by phonons. None of these functionals has the carriers' dynamical screening, which narrows a real doped crystal's gap, and only the hybrid has part of their exchange. The absorption edge is the lowest vertical transition that the carriers don't block, whether or not it's allowed, with no excitons or band tails. The band that holds no carriers is taken to shift as its edge does. The array folds host states near the conduction edge onto each other, and the dopant's self-consistent potential mixes them. The scattering potential is the root-mean-square matrix element between those that first become nearly level, about 1.09 eV from the edge and 0.60 Å⁻¹ apart, times the cell's volume. Where a second band is nearly level at the same wavevector, the mean includes the element with it too, which may be zero by symmetry. In the Born approximation the rate of scattering between them goes as its square. It isn't a mobility, and says nothing of scattering between other states. It's left out where the dopant mixes them strongly with further levels.", "known_error": "The masses missed our check against measured plasma energies: for 10 pairs of host and dopant, HSE06's median error was 32%, and the meta-GGAs' 19 to 34%. In HSE06, Mo in In₂O₃ got no mass, and counts as a miss. P in Ge was within 1%, Sn in In₂O₃ about 10% too light, C in GaAs 45% too heavy, and Nb in SrTiO₃ 65% too light. Two labs' masses for Al in ZnO themselves differ by a factor of 1.8. The rise of the absorption edge, or of the Fermi level over the valence edge, missed our check: for 10 donors in oxides and GaN, HSE06's was always above the measured one, by a median of 0.24 eV, or 82%, and the meta-GGAs' by 0.23 to 0.29 eV. It had the right order in 39 of the 41 pairs of one lab's samples that differ by over 0.05 eV. The gap's narrowing by carriers missed our check: for Si in β-Ga₂O₃ and Zn in GaAs, HSE06 gave only about 12% of that inferred from measurements, and the meta-GGAs about 5%. In our tests on F in ZnO and Al in Si, a cutoff of 620 eV with finer grids moved the meta-GGAs' change of gap, Fermi level and mass by at most 1%. For Al in 54 atoms of Si, a finer k-mesh moved HSE06's by 3%, 1% and under 1%. The array's shape matters. For 147 dopants in two shapes of cell, scaled to one concentration, r²SCAN's change of gap differed by a median of 0.012 eV (28% of it), and for one in ten by over 0.04 eV, or more than its own size. Between two shapes of cell, for 120 donors and acceptors in r²SCAN, the dopant's effect on the Fermi level differed by a median of 0.006 eV (2% of its depth), and for one in ten by over 0.04 eV (9%). Its effect on the mass differed by under 4% of the mass for nine in ten.", "r²SCAN, a meta-GGA": {"k_mesh": "3×3×3, through Γ", "spin": "It was run without spin.", "outcome": "Each dopant gives 1 free electron to the host's conduction band, or 7.7×10²⁰ cm⁻³.", "undoped_gap_eV": 1.746, "gap_change_eV": 0.072, "conduction_edge": {"shift_eV": -0.008, "weight_kept_percent": 98, "on_the_dopant_percent": 0.5}, "valence_edge": {"shift_eV": -0.08, "weight_kept_percent": 88, "on_the_dopant_percent": 1.2}, "free_electrons": {"with_the_dopant": {"fermi_level_above_the_conduction_edge_eV": 1.009, "fermi_level_above_the_valence_edge_eV": 2.826, "absorption_edge's_rise_eV": 1.082, "optical_mass_in_electron_masses": 0.384, "unscreened_plasma_energy_eV": 1.66}, "undoped_in_a_uniform_background": {"gap_change_eV": -0.001, "fermi_level_above_the_conduction_edge_eV": 1.003, "absorption_edge's_rise_eV": 1.003, "optical_mass_in_electron_masses": 0.389, "unscreened_plasma_energy_eV": 1.65}, "undoped_with_rigid_bands": {"fermi_level_above_the_conduction_edge_eV": 1.0, "absorption_edge's_rise_eV": 1.001, "optical_mass_in_electron_masses": 0.39, "optical_mass_by_axis": {"across c": 0.388, "along c": 0.394}, "unscreened_plasma_energy_eV": 1.65, "states_at_the_fermi_level_per_eV_cm3": 1.5e+21}}, "band_at_the_fermi_surface": {"slope_over_the_undoped_band's": 1.02, "with_only_the_seven_nearest_put_down_to_the_array": 1.01, "with_the_array's_own_slowing": 1.01, "weight_kept_percent": 97, "on_the_dopant_percent": 0.9, "mostly_in_its_shell": "p", "on_the_replaced_atom_when_undoped_percent": 0.7}, "scattering_potential_for_electrons_eV_ang3": 4.0}, "TASK, a meta-GGA made for band gaps": {"k_mesh": "3×3×3, through Γ", "spin": "It was run without spin.", "outcome": "Each dopant gives 1 free electron to the host's conduction band, or 7.7×10²⁰ cm⁻³.", "undoped_gap_eV": 2.672, "gap_change_eV": 0.041, "conduction_edge": {"shift_eV": -0.046, "weight_kept_percent": 98, "on_the_dopant_percent": 0.5}, "valence_edge": {"shift_eV": -0.087, "weight_kept_percent": 88, "on_the_dopant_percent": 0.9}, "free_electrons": {"with_the_dopant": {"fermi_level_above_the_conduction_edge_eV": 0.933, "fermi_level_above_the_valence_edge_eV": 3.646, "absorption_edge's_rise_eV": 0.976, "optical_mass_in_electron_masses": 0.392, "unscreened_plasma_energy_eV": 1.64}, "undoped_in_a_uniform_background": {"gap_change_eV": -0.023, "fermi_level_above_the_conduction_edge_eV": 0.925, "absorption_edge's_rise_eV": 0.905, "optical_mass_in_electron_masses": 0.398, "unscreened_plasma_energy_eV": 1.63}, "undoped_with_rigid_bands": {"fermi_level_above_the_conduction_edge_eV": 0.918, "absorption_edge's_rise_eV": 0.921, "optical_mass_in_electron_masses": 0.401, "optical_mass_by_axis": {"across c": 0.396, "along c": 0.413}, "unscreened_plasma_energy_eV": 1.62, "states_at_the_fermi_level_per_eV_cm3": 1.5e+21}}, "band_at_the_fermi_surface": {"slope_over_the_undoped_band's": 1.02, "with_only_the_seven_nearest_put_down_to_the_array": 1.02, "with_the_array's_own_slowing": 1.02, "weight_kept_percent": 98, "on_the_dopant_percent": 0.8, "mostly_in_its_shell": "p", "on_the_replaced_atom_when_undoped_percent": 0.7}, "scattering_potential_for_electrons_eV_ang3": 7.0}, "LAK, a meta-GGA made for gaps and bonding": {"k_mesh": "3×3×3, through Γ", "spin": "It was run without spin.", "outcome": "Each dopant gives 1 free electron to the host's conduction band, or 7.7×10²⁰ cm⁻³.", "undoped_gap_eV": 1.978, "gap_change_eV": 0.089, "conduction_edge": {"shift_eV": 0.005, "weight_kept_percent": 98, "on_the_dopant_percent": 0.5}, "valence_edge": {"shift_eV": -0.084, "weight_kept_percent": 88, "on_the_dopant_percent": 1.0}, "free_electrons": {"with_the_dopant": {"fermi_level_above_the_conduction_edge_eV": 0.976, "fermi_level_above_the_valence_edge_eV": 3.043, "absorption_edge's_rise_eV": 1.067, "optical_mass_in_electron_masses": 0.388, "unscreened_plasma_energy_eV": 1.65}, "undoped_in_a_uniform_background": {"gap_change_eV": 0.01, "fermi_level_above_the_conduction_edge_eV": 0.973, "absorption_edge's_rise_eV": 0.984, "optical_mass_in_electron_masses": 0.393, "unscreened_plasma_energy_eV": 1.64}, "undoped_with_rigid_bands": {"fermi_level_above_the_conduction_edge_eV": 0.971, "absorption_edge's_rise_eV": 0.973, "optical_mass_in_electron_masses": 0.393, "optical_mass_by_axis": {"across c": 0.39, "along c": 0.399}, "unscreened_plasma_energy_eV": 1.64, "states_at_the_fermi_level_per_eV_cm3": 1.5e+21}}, "band_at_the_fermi_surface": {"slope_over_the_undoped_band's": 1.01, "with_only_the_seven_nearest_put_down_to_the_array": 1.01, "with_the_array's_own_slowing": 1.01, "weight_kept_percent": 98, "on_the_dopant_percent": 0.8, "mostly_in_its_shell": "p", "on_the_replaced_atom_when_undoped_percent": 0.7}, "scattering_potential_for_electrons_eV_ang3": 5.0}, "no_result": {"HSE06": "It wasn't run in this cell."}, "agreement": "The methods agree on the number of free carriers. At the undoped lattice the gap widens in r²SCAN, TASK and LAK. Against the rigid bands', the optical mass changes by no more than 8% in r²SCAN, TASK and LAK."}, "run_times": ["PBEsol relaxation of a doped cell in VASP, 9 runs (63 atoms): 217 to 525 s each on 8 vCPUs (AMD EPYC, Intel Xeon).", "r²SCAN relaxation of a doped cell in VASP, 4 runs (63 to 112 atoms): 3,471 to 6,403 s each on 32 vCPUs (AMD EPYC, Intel Xeon).", "r²SCAN bands of the doped cell in VASP (112 atoms): 1,420 s on 32 vCPUs (AMD EPYC).", "r²SCAN bands of the undoped cell in VASP (112 atoms): 1,329 s on 32 vCPUs (Intel Xeon).", "r²SCAN bands of the undoped cell with carriers in a uniform background in VASP (112 atoms): 1,928 s on 32 vCPUs (AMD EPYC).", "TASK bands of the doped cell in VASP (112 atoms): 3,012 s on 32 vCPUs (Intel Xeon).", "TASK bands of the undoped cell in VASP (112 atoms): 3,031 s on 32 vCPUs (AMD EPYC).", "TASK bands of the undoped cell with carriers in a uniform background in VASP (112 atoms): 2,335 s on 32 vCPUs (AMD EPYC).", "LAK bands of the doped cell in VASP (112 atoms): 1,452 s on 32 vCPUs (AMD EPYC).", "LAK bands of the undoped cell in VASP (112 atoms): 1,080 s on 32 vCPUs (Intel Xeon).", "LAK bands of the undoped cell with carriers in a uniform background in VASP (112 atoms): 1,717 s on 32 vCPUs (AMD EPYC).", "r²SCAN stress of the doped cell in VASP (112 atoms): 3,946 s on 32 vCPUs (AMD EPYC).", "r²SCAN stress of the undoped cell in VASP (112 atoms): 1,818 s on 32 vCPUs (AMD EPYC)."]}